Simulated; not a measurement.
{"property": "hyperfine couplings of a paramagnetic defect, as ESR and ENDOR would see them", "host": "bixbyite In₂O₃", "formula": "In2O3", "defect": "Bi on a site of In", "symbol": "Bi_In", "charge": 1, "spin_S": "1/2", "lies_on": "site 2 of In's 2 kinds (6 O at a mean 2.19 Å in the crystal)", "method": "Every coupling is calculated by DFT, and not measured, in the plane-wave PAW program VASP 6.6.1 (a patched build), with the tensors as in Szász, Hornos, Marsman and Gali (Phys. Rev. B 88, 075202). Each is under its method's name: the screened hybrid HSE06; DD-PBE0, an unscreened hybrid with a share of 1/ε∞ = 0.232 of exact exchange (with ε∞ from r²SCAN in our DFT code); the meta-GGA r²SCAN; or the GGA PBEsol. With less exact exchange a trapped carrier tends to spread further. The cell has 160 sites, on r²SCAN's lattice from our DFT code, with one mean-value k-point, a cutoff of 400 eV and the PAW files Bi_d, In_d and O. The starting structure and the spin came from an earlier search over sites, shapes and spins, in r²SCAN and HSE06 in our DFT code. HSE06 relaxed it at that spin, aiming at forces under 0.05 eV/Å. Each method was then made self-consistent at that one structure and spin, from HSE06's orbitals. To show the one k-point's error, which is probably smaller in the hybrids, PBEsol was also run on a 2×2×2 Monkhorst–Pack mesh. The contact term includes VASP's perturbative term for the core's polarisation at O, which VASP finds with a GGA's potential in every method. It leaves out the frozen core's polarisation at Bi and In. No quadrupole coupling is given for Bi, as the field gradient there depends too much on the PAW file or on spin–orbit coupling. The calculation is scalar-relativistic, with no spin–orbit coupling, and so has no g shift and no orbital term. It has no vibrations either. Nuclear spins, moments and abundances are from EasySpin's table, after Stone (IAEA INDC(NDS)-0658 and 0650).", "lab_check": "For nuclei other than transition-metal guests' own, the method passed its check against 73 measured couplings of 45 centres: HSE06's median error in a coupling's size was 7%, with 65 within 30%. DD-PBE0's was 7%, r²SCAN's 10% and PBEsol's 19%. HSE06's median error in 16 measured quadrupole couplings' sizes was 8%, and 58 of 71 centres had the point group of their source's model. Signs weren't checked, and many of the measured values were read from abstracts or from others' tables. Another 8 measured centres have no finished calculation.", "known_error": "In tests in HSE06 on a few centres, the largest coupling of the atom with the most spin changed by up to 7% in a cell twice as large (5 centres, in SiC, AlN, Si₃N₄ and HfO₂), by up to 3% with a higher cutoff and finer grids (9 centres), and by under 1% when relaxed further (10). In the first two of those tests, weaker couplings changed by up to 11% and 6%. All of those were at the Γ point. For five more centres in smaller cells of InGaZnO₄, In₂O₃ and ZnO, three of them at a mean-value point, the higher cutoff and finer grids changed none by over 4%. In narrower gaps the spin reaches further, and the errors are larger: for Se⁺ in Si, in PBEsol, 512 sites on a mesh changed the nearest Si's coupling by about 20%, and a weaker one by over a factor of two. Each PAW file was tested on a few small radicals or free ions, against all-electron X2C in PySCF in the same functional, with the coupling's operator by our own code. Each isotope below has VASP's error in a for the worst test with s-like spin, and for the worst with pure p or d spin, whose a comes from polarisation alone, where there was such a test. Those errors are percentages of the all-electron HSE06 value, and a positive one lies on the side away from zero. With p or d spin, much of r²SCAN's and PBEsol's difference from HSE06 in a is this error in the core's treatment, so b and the atoms' spins compare the functionals more fairly. The field gradients weren't tested in that way. Quadrupole couplings of B, Zn, Ga, Ge and In may be somewhat off. Searching 47 defects again, with three times the random moves, found a state that was over 0.1 eV lower at 5 of their 154 stable charges (3%), all in oxides.", "definitions": "Couplings are for H = S·A·I, with the state's whole spin S, and include the sign of the isotope's magnetic moment. The isotropic part a is the contact term. The axial part b is half of the dipolar principal value of largest size, so an axial tensor has a + 2b along its axis and a − b across it. At g = 2, 28.0 MHz splits a line by 1 mT. Vzz is the electric field gradient's principal value of largest size, and η is |Vxx − Vyy|/|Vzz|. In the methods other than HSE06, b and Vzz are from the principal values whose axes lie nearest to HSE06's. An atom's spin is the net spin, in electrons, of all the space that is nearer to it than to any other atom, so a vacancy's is shared among its neighbours. The parts by angular momentum are those within its PAW sphere, which misses much of a diffuse orbital and can take in some of a neighbour's. Places are in Å from the defect's middle. They and the axes are in the Cartesian frame of the primitive cell below. A small v is a vacancy.", "structure_in_HSE06": {"in_words": "One Bi lies on a 6-fold site of In, with 6 O at 2.17 to 2.25 Å.", "atoms_as_element_x_y_z_spin": ["Bi 0.00 0.00 0.00 0.19", "O 0.99 -1.14 1.56 0.14", "O -0.99 1.14 1.56 0.14", "O 1.34 1.59 -0.79 0.11", "O -1.34 -1.59 -0.79 0.11", "O 1.45 -1.20 -1.23 0.11", "O -1.45 1.20 -1.23 0.11"]}, "spin_on_all_atoms_by_element": {"HSE06": {"Bi": 0.19, "In": 0.01, "O": 0.8}, "DD-PBE0": {"Bi": 0.19, "In": 0.01, "O": 0.8}, "r²SCAN": {"Bi": 0.18, "In": 0.02, "O": 0.8}, "PBEsol": {"Bi": 0.16, "In": 0.04, "O": 0.8}, "PBEsol on the mesh": {"Bi": 0.16, "In": 0.04, "O": 0.8}}, "isotopes": {"²⁰⁹Bi": {"I": "9/2", "γ/2π_MHz/T": 6.962, "Q_barn": -0.516, "natural_abundance_percent": 100.0, "tests_on_radicals": {"with s-like spin": {"all_electron_a_in_HSE06_MHz": 4787, "VASP's_error_percent": {"HSE06": 11, "r²SCAN": 16, "PBEsol": 15}}, "with pure p spin": {"all_electron_a_in_HSE06_MHz": -1416, "VASP's_error_percent": {"HSE06": 11, "r²SCAN": 11, "PBEsol": 9}}, "VASP's_error_in_b_in_HSE06_percent": 3}}, "¹⁷O": {"I": "5/2", "γ/2π_MHz/T": -5.774, "Q_barn": -0.0256, "natural_abundance_percent": 0.038, "tests_on_radicals": {"with s-like spin": {"all_electron_a_in_HSE06_MHz": -275, "VASP's_error_percent": {"HSE06": 3, "r²SCAN": 15, "PBEsol": 6}}, "with pure p spin": {"all_electron_a_in_HSE06_MHz": -58.8, "VASP's_error_percent": {"HSE06": 5, "r²SCAN": 69, "PBEsol": 19}}, "VASP's_error_in_b_in_HSE06_percent": 2}}, "¹¹⁵In": {"I": "9/2", "γ/2π_MHz/T": 9.386, "Q_barn": 0.77, "natural_abundance_percent": 95.71, "tests_on_radicals": {"with s-like spin": {"all_electron_a_in_HSE06_MHz": 3007, "VASP's_error_percent": {"HSE06": -3, "r²SCAN": 0, "PBEsol": 1}}, "with pure p spin": {"all_electron_a_in_HSE06_MHz": -489, "VASP's_error_percent": {"HSE06": -3, "r²SCAN": 2, "PBEsol": -2}}, "VASP's_error_in_b_in_HSE06_percent": 0}}}, "about_the_shells": "No symmetry was imposed on the runs. The approximate point group has those of the crystal's operations that keep the nearby atoms within 0.07 Å (0.2 Å in a flexible network, if its bonds match), and the main spins and their couplings within 15%, in HSE06 or on a mesh if one was run. Spins and tensors are averaged over it, since the supercell and its k-point often have less symmetry than the defect. Where they split like nuclei by more than that, the group found is too low. A shell is the nuclei of one element that lie about as far from the defect's middle and whose principal values match within about 5% of the largest, by symmetry or by chance. Its values are their mean, and its place, neighbours and axis are those of one of them. Only the defect's own atoms, those with the most spin and the most strongly coupled are given, and none that lies nearly as close to the defect's image in the next cell. The values are for one frozen structure, whose spin can be gathered on fewer atoms than ESR finds. A real centre that hops or tunnels between like distortions shows their average, and one on another of the host's sites may differ.", "approximate_point_group": "C2", "shells": [{"nucleus": "²⁰⁹Bi", "count": 1, "role": "the defect's own and the one with the most spin in HSE06", "place_Å": "0.00 0.00 0.00", "neighbours": "6 O at 2.17 to 2.25 Å", "spin_on_each_atom": {"HSE06": 0.19, "DD-PBE0": 0.188, "r²SCAN": 0.178, "PBEsol": 0.159, "PBEsol on the mesh": 0.158}, "spin_in_its_sphere_in_HSE06": {"s": 0.23, "p": -0.042, "d": -0.002}, "isotropic_a_MHz": {"HSE06": 26345, "DD-PBE0": 26074, "r²SCAN": 24702, "PBEsol": 20163, "PBEsol on the mesh": 20111}, "axial_b_MHz": {"HSE06": 10.5, "DD-PBE0": 10.3, "r²SCAN": 8.84, "PBEsol": 5.41, "PBEsol on the mesh": 5.48}, "principal_values_in_HSE06_MHz": [26366, 26337, 26333]}, {"nucleus": "¹⁷O", "count": 2, "place_Å": "-0.99 1.14 1.56", "from_the_nearest_atom_with_the_most_spin_Å": 2.17, "neighbours": "1 Bi at 2.17 Å and 3 In at 2.21 to 2.26 Å", "spin_on_each_atom": {"HSE06": 0.135, "DD-PBE0": 0.135, "r²SCAN": 0.13, "PBEsol": 0.119, "PBEsol on the mesh": 0.118}, "spin_in_its_sphere_in_HSE06": {"s": 0.008, "p": 0.118}, "isotropic_a_MHz": {"HSE06": -64.2, "DD-PBE0": -63.4, "r²SCAN": -64.5, "PBEsol": -48.3, "PBEsol on the mesh": -47.9}, "core's_part_of_a_in_HSE06_MHz": 19.1, "axial_b_MHz": {"HSE06": -23.1, "DD-PBE0": -23.0, "r²SCAN": -21.7, "PBEsol": -18.7, "PBEsol on the mesh": -18.7}, "principal_values_in_HSE06_MHz": [-110, -41.2, -41.0], "axis_of_b_in_HSE06": "-0.48 0.56 0.67", "quadrupole_coupling_eQVzz/h_MHz": {"HSE06": -2.91, "DD-PBE0": -2.88, "r²SCAN": -2.8, "PBEsol": -2.85, "PBEsol on the mesh": -2.87}, "η_in_HSE06": 0.63}, {"nucleus": "¹⁷O", "count": 2, "place_Å": "-1.34 -1.59 -0.79", "from_the_nearest_atom_with_the_most_spin_Å": 2.23, "neighbours": "3 In at 2.17 to 2.26 Å and 1 Bi at 2.23 Å", "spin_on_each_atom": {"HSE06": 0.105, "DD-PBE0": 0.105, "r²SCAN": 0.099, "PBEsol": 0.09, "PBEsol on the mesh": 0.089}, "spin_in_its_sphere_in_HSE06": {"s": 0.007, "p": 0.089}, "isotropic_a_MHz": {"HSE06": -52.0, "DD-PBE0": -51.5, "r²SCAN": -52.3, "PBEsol": -40.6, "PBEsol on the mesh": -40.2}, "core's_part_of_a_in_HSE06_MHz": 14.3, "axial_b_MHz": {"HSE06": -17.6, "DD-PBE0": -17.5, "r²SCAN": -16.1, "PBEsol": -13.7, "PBEsol on the mesh": -13.6}, "principal_values_in_HSE06_MHz": [-87.2, -34.4, -34.3], "axis_of_b_in_HSE06": "0.56 0.68 0.48", "quadrupole_coupling_eQVzz/h_MHz": {"HSE06": -2.51, "DD-PBE0": -2.49, "r²SCAN": -2.5, "PBEsol": -2.39, "PBEsol on the mesh": -2.4}, "η_in_HSE06": 0.96}, {"nucleus": "¹⁷O", "count": 2, "place_Å": "-1.45 1.20 -1.23", "from_the_nearest_atom_with_the_most_spin_Å": 2.25, "neighbours": "3 In at 2.16 to 2.25 Å and 1 Bi at 2.25 Å", "spin_on_each_atom": {"HSE06": 0.113, "DD-PBE0": 0.113, "r²SCAN": 0.11, "PBEsol": 0.104, "PBEsol on the mesh": 0.103}, "spin_in_its_sphere_in_HSE06": {"s": 0.005, "p": 0.099}, "isotropic_a_MHz": {"HSE06": -40.6, "DD-PBE0": -40.1, "r²SCAN": -42.3, "PBEsol": -30.9, "PBEsol on the mesh": -30.8}, "core's_part_of_a_in_HSE06_MHz": 16.2, "axial_b_MHz": {"HSE06": -19.3, "DD-PBE0": -19.3, "r²SCAN": -18.3, "PBEsol": -16.1, "PBEsol on the mesh": -16.1}, "principal_values_in_HSE06_MHz": [-79.3, -21.3, -21.2], "axis_of_b_in_HSE06": "0.67 -0.56 0.49", "quadrupole_coupling_eQVzz/h_MHz": {"HSE06": 0.68, "DD-PBE0": 0.67, "r²SCAN": 0.62, "PBEsol": 0.72, "PBEsol on the mesh": 0.72}, "η_in_HSE06": 0.72}, {"nucleus": "¹¹⁵In", "count": 2, "place_Å": "0.00 -2.57 2.92", "from_the_nearest_atom_with_the_most_spin_Å": 3.89, "neighbours": "6 O at 2.15 to 2.20 Å", "spin_on_each_atom": {"HSE06": 0.001, "DD-PBE0": 0.001, "r²SCAN": 0.002, "PBEsol": 0.002, "PBEsol on the mesh": 0.002}, "spin_in_its_sphere_in_HSE06": {"s": 0.001, "d": 0.001}, "isotropic_a_MHz": {"HSE06": 16.6, "DD-PBE0": 17.8, "r²SCAN": 25.6, "PBEsol": 42.0, "PBEsol on the mesh": 43.9}, "axial_b_MHz": {"HSE06": 1.28, "DD-PBE0": 1.3, "r²SCAN": 1.18, "PBEsol": 1.2, "PBEsol on the mesh": 1.18}, "principal_values_in_HSE06_MHz": [19.2, 15.5, 15.2], "axis_of_b_in_HSE06": "-0.54 -0.57 0.62", "quadrupole_coupling_eQVzz/h_MHz": {"HSE06": 154, "DD-PBE0": 154, "r²SCAN": 144, "PBEsol": 148, "PBEsol on the mesh": 148}, "η_in_HSE06": 0.05}, {"nucleus": "¹¹⁵In", "count": 2, "place_Å": "2.91 2.56 0.36", "from_the_nearest_atom_with_the_most_spin_Å": 3.89, "neighbours": "6 O at 2.13 to 2.22 Å", "spin_on_each_atom": {"HSE06": 0.002, "DD-PBE0": 0.002, "r²SCAN": 0.002, "PBEsol": 0.003, "PBEsol on the mesh": 0.003}, "spin_in_its_sphere_in_HSE06": {"s": 0.001, "d": 0.001}, "isotropic_a_MHz": {"HSE06": 15.6, "DD-PBE0": 16.4, "r²SCAN": 23.0, "PBEsol": 37.0, "PBEsol on the mesh": 37.8}, "axial_b_MHz": {"HSE06": 1.23, "DD-PBE0": 1.25, "r²SCAN": 1.15, "PBEsol": 1.2, "PBEsol on the mesh": 1.21}, "principal_values_in_HSE06_MHz": [18.0, 14.4, 14.2], "axis_of_b_in_HSE06": "0.68 0.14 0.72", "quadrupole_coupling_eQVzz/h_MHz": {"HSE06": -102, "DD-PBE0": -102, "r²SCAN": -97.3, "PBEsol": -99.5, "PBEsol on the mesh": -99.5}, "η_in_HSE06": 0.64}, {"nucleus": "¹¹⁵In", "count": 2, "place_Å": "2.23 -2.59 0.36", "from_the_nearest_atom_with_the_most_spin_Å": 3.44, "neighbours": "6 O at 2.11 to 2.26 Å", "spin_on_each_atom": {"HSE06": -0.001, "DD-PBE0": -0.001, "r²SCAN": -0.001, "PBEsol": 0.0, "PBEsol on the mesh": 0.0}, "spin_in_its_sphere_in_HSE06": {"s": -0.001, "p": -0.002}, "isotropic_a_MHz": {"HSE06": -15.0, "DD-PBE0": -13.7, "r²SCAN": -10.6, "PBEsol": 4.14, "PBEsol on the mesh": 4.5}, "axial_b_MHz": {"HSE06": -0.39, "DD-PBE0": -0.38, "r²SCAN": -0.47, "PBEsol": -0.44, "PBEsol on the mesh": -0.44}, "principal_values_in_HSE06_MHz": [-15.8, -14.9, -14.4], "axis_of_b_in_HSE06": "-0.56 0.78 0.28", "quadrupole_coupling_eQVzz/h_MHz": {"HSE06": 155, "DD-PBE0": 154, "r²SCAN": 148, "PBEsol": 150, "PBEsol on the mesh": 151}, "η_in_HSE06": 0.51}, {"nucleus": "¹¹⁵In", "count": 2, "place_Å": "-2.57 -0.36 -2.23", "from_the_nearest_atom_with_the_most_spin_Å": 3.42, "neighbours": "6 O at 2.12 to 2.26 Å", "spin_on_each_atom": {"HSE06": -0.001, "DD-PBE0": -0.001, "r²SCAN": 0.0, "PBEsol": 0.001, "PBEsol on the mesh": 0.001}, "spin_in_its_sphere_in_HSE06": {"s": -0.001, "p": -0.002}, "isotropic_a_MHz": {"HSE06": -13.6, "DD-PBE0": -12.2, "r²SCAN": -8.75, "PBEsol": 6.2, "PBEsol on the mesh": 6.44}, "axial_b_MHz": {"HSE06": 0.18, "DD-PBE0": 0.16, "r²SCAN": 0.18, "PBEsol": 0.12, "PBEsol on the mesh": 0.14}, "principal_values_in_HSE06_MHz": [-13.9, -13.7, -13.3], "axis_of_b_in_HSE06": "0.94 -0.19 -0.28", "quadrupole_coupling_eQVzz/h_MHz": {"HSE06": -84.0, "DD-PBE0": -83.9, "r²SCAN": -80.6, "PBEsol": -83.0, "PBEsol on the mesh": -82.9}, "η_in_HSE06": 0.93}], "agreement_between_methods": {"about": "Each is against HSE06. The overlap is 1 − Σ|s − s′|/Σ(|s| + |s′|) over all atoms, and is 1 where their spins are the same. The counts and the mean are over the shells above that have a principal value of 5 MHz or more in HSE06, and the mean is of the changes' sizes, in the principal value whose axis lies nearest to that of HSE06's largest. DD-PBE0 has nearly HSE06's share of exact exchange in this host, so their agreement is little test.", "DD-PBE0": {"overlap_of_the_atoms'_spins": 1.0, "shells_with_the_same_sign_of_a": "8 of 8", "same_strongest_shell": true, "mean_change_in_the_largest_principal_value_percent": 4}, "r²SCAN": {"overlap_of_the_atoms'_spins": 0.96, "shells_with_the_same_sign_of_a": "8 of 8", "same_strongest_shell": true, "mean_change_in_the_largest_principal_value_percent": 20}, "PBEsol": {"overlap_of_the_atoms'_spins": 0.89, "shells_with_the_same_sign_of_a": "6 of 8", "same_strongest_shell": true, "mean_change_in_the_largest_principal_value_percent": 75}}, "host_crystal": {"space_group": "Ia-3", "primitive_cell_Å": ["5.0785 5.0785 5.0785", "5.0785 -5.0785 -5.0785", "-5.0785 5.0785 -5.0785"], "supercell_matrix": [[-1, 1, 0], [-1, -1, -2], [-1, -2, -1]], "nearest_image_Å": 14.4}, "run_times": ["a rough start in PBEsol or PBEsol+U, an HSE06 relaxation, and the couplings in HSE06 and then in the three other methods, and in PBEsol on a mesh, in VASP (160 atoms): 10,455 s on 32 vCPUs (AMD EPYC)."]}